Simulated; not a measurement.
{"formula": "Bi3InSn2Se8", "space_group": "C2/m", "property": "point defect", "of": {"defect": "Se vacancy", "site": ["Se", "4i", 0.1184, 0, 0.4648]}, "method": {"name": "r²SCAN+rVV10 supercell at one k-point, searched from several starting structures in PBEsol, corrected for its size, and set against HSE06's band edges", "program": "VASP 6.6.1, with our DFT code for the band edges and the permittivity, and pydefect 0.10.1 for the correction", "known_error": "Seven anion vacancies' levels were 0.6 eV from measured ones on average; formation energies were 0.5 eV off for Schottky and Frenkel pairs, nearly all in halides, and a like calculation of neutral oxygen vacancies was 0.8 eV off."}, "notes": ["Only the nearest neighbours are listed, so longer bonds may be left out.", "The remaining notes are on the crystal's structure and ground state.", "Without spin–orbit coupling, the gap in r²SCAN+rVV10 of a compound of Pb, Bi or Po can be far wider than the real one, as it is in PbTe and Bi₂Te₃.", "With spin–orbit coupling a gap in r²SCAN+rVV10 is usually too narrow, so it needn't be nearer the real one than the gap without."], "caution": "Some of these results are doubtful; see the notes after them.", "values": {"host_band_gap_eV": 0.65, "stable_charges": [2, 1, 0], "further_charges_may_be_stable": true, "transition_levels": [{"charges": "+2/+1", "above_valence_band_eV": 0.65, "below_conduction_band_eV": 0.0, "kind": "shallow donor"}, {"charges": "+1/0", "above_valence_band_eV": 0.65, "below_conduction_band_eV": 0.0, "kind": "shallow donor"}], "formation_energy_with_fermi_level_at_valence_band_top_eV": {"+2": 0.06, "+1": 0.7, "0": 1.35}, "formation_energy_with_fermi_level_in_mid_gap_eV": 0.71, "growth_for_these_energies": {"favours_the_defect": "most", "chemical_potentials_from_elements_at_0_K_eV": {"Se": -0.62}, "in_equilibrium_with": ["the phases into which the crystal would decompose, in its place", "solid Bi₂Se₃ from the Materials Project", "solid In₂Se₃ (structure by analogy)", "solid BiIn₂Se₄ (structure by analogy)"]}, "opposite_growth": {"chemical_potentials_from_elements_at_0_K_eV": {"Se": -0.37}, "in_equilibrium_with": ["the phases into which the crystal would decompose, in its place", "solid SnSe from the Materials Project", "solid SnSe₂ from the Materials Project"], "adds_to_formation_energy_eV": 0.25}}, "structure": {"cell": {"a": 13.636, "b": 4.123, "c": 15.429, "beta": 114.09}, "sites": [["Bi", "2a", 0, 0, 0], ["Bi", "4i", 0.3495, 0, 0.1396], ["In", "2d", 0, 0.5, 0.5], ["Sn", "4i", 0.2819, 0, 0.6428], ["Se", "4i", 0.0028, 0, 0.1918], ["Se", "4i", 0.1184, 0, 0.4648], ["Se", "4i", 0.3354, 0, 0.9365], ["Se", "4i", 0.3397, 0, 0.3209]], "relaxed_in": "r²SCAN+rVV10", "starting_structure": "a calculated one from the Open Quantum Materials Database"}, "ground_state": {"method": "r²SCAN+rVV10", "program": "our DFT code", "energy_above_hull_meV_per_atom": 8, "magnetic_order": "none"}, "notes_on_the_results": {"notes": ["Charges from +2 to 0 were calculated, in a supercell of 70 atoms whose images lie 12.4 Å apart. There, at one mean-value k-point, away from Γ, VASP relaxed ten defect structures with PBEsol, and then, with r²SCAN+rVV10, the best at each charge that the defect held. A relaxation stops, often at its first step in the second functional, once it is predicted to gain under 4 meV more in the first or 8 meV in the second, and that gain is counted. One that runs out of steps may have up to 50 meV left. The size correction (after Kumagai and Oba) uses a static permittivity of 26 to 69 by axis. Of three sites it is on the one that is lowest at a charge of +2, by 0.06 and 0.59 eV in PBEsol. Its other charges were started only there, and on another site its levels may differ. Of the four sites that Se has, only three were calculated.", "Aligned by the mean electrostatic potential, HSE06's valence-band top lies 0.14 eV below r²SCAN+rVV10's, and its conduction-band bottom 0.05 eV above r²SCAN+rVV10's, whose gap is 0.46 eV with the supercell's settings. Spin–orbit coupling is left out, and may narrow that gap by up to about 1 eV. Unless it is said below, a deep level stays put while those edges move, so its depth changes by that edge's shift.", "The level (+2/+1) is shallow: no deeper state of its electron was found by a search that began in PBEsol, and a hydrogen-like model with a calculated band mass of 0.18 free-electron masses binds it by under 0.01 eV. The level (+1/0) is shallow: no deeper state of its electron was found by a search that began in PBEsol, and a hydrogen-like model with a calculated band mass of 0.18 free-electron masses binds it by under 0.01 eV.", "At a charge of +2, its 3 nearest Sn (at first 2.74 to 3.27 Å away) move by 0.1 to 0.5 Å outwards, and its 2 nearest In (at first 2.80 Å away) move about 0.35 Å outwards.", "At a charge of 0 it or the atoms near it can rearrange, but the best such structure that was found misses being stable by 0.31 eV where it comes nearest: one In atom nearby moves 1.4 Å towards the site, and then has 4 Se at 2.88 to 3.20 Å and 1 Sn at 3.47 Å.", "These energies put the crystal 8 meV per atom above its competing phases of other formulas, which is within the functional's error, so it is taken as level with them, which narrows the chemical potentials' range or fixes them.", "No run was made at a negative charge, since the search stops where PBEsol shows no level of the defect's own for more electrons, so such a state isn't ruled out.", "The remaining notes are on the crystal's structure and ground state.", "Spin–orbit coupling takes the ground state's density of states at the Fermi level from 0.00 to 0.03 per eV per atom."]}, "run_times": {"this_property": ["Our DFT code, r²SCAN single point (14 atoms, 36 k-points): 12 s on 4 vCPUs (AMD EPYC).", "Our DFT code, r²SCAN single point (14 atoms, 135 k-points): 10 s on 16 vCPUs (Intel Xeon).", "Our DFT code, r²SCAN single point with band energies, 3 runs (14 atoms, 80 k-points): from 26 s (bands at 10 k-points) to 75 s (bands at 98 k-points) on 4 vCPUs (Intel Xeon), summing to 2.2 min.", "Our DFT code, r²SCAN single point with band energies, 3 runs (14 atoms): from 7 s (64 k-points, bands at 4 k-points) to 15 s (80 k-points, bands at 10 k-points) on 16 vCPUs, summing to 32 s.", "Our DFT code, HSE06 single point with band energies (14 atoms, 40 k-points, bands at 4 k-points): 3.2 min on 32 vCPUs (AMD EPYC).", "Our DFT code, r²SCAN DFPT Γ-point phonons, permittivity and Born charges with their ground state (14 atoms, 135 k-points, 270-point k-mesh for the density and further k-points of its own for the field's response): 5.9 min on 16 vCPUs (AMD EPYC).", "pydefect, finite-size charge corrections, 8 runs: 2 to 3 s each on 4 vCPUs, summing to 19 s.", "Its runs, timed or not, include those on the perfect crystal, and any on an element, but not those behind its hull of competing phases."]}}